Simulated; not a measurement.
{"formula": "PdTe2", "space_group": "P-3m1", "property": "phonon-limited electrical resistivity", "method": {"name": "Harmonic phonons and their coupling to the electrons by linear response in r²SCAN, without spin–orbit coupling, and then the Boltzmann equation, whose result our own script scales to the converged plasma energy", "program": "dft", "known_error": "In our tests it gave 0.35 to 1.6 times the measured resistivities of 37 compounds, and typically 0.85 times."}, "notes": ["The mesh of phonons stands for a supercell 12 Å wide. The electrons' smearing of 0.4 eV, with which the phonons were calculated, can hide a weak charge-density wave. For the sums over the Fermi surface, the phonons and their coupling were interpolated onto a much denser mesh.", "The resistivity that is given without an axis is the inverse of the conductivity's mean over directions, the mean free path is a mean too, and the plasma energy a root mean square.", "In our tests on 20 superconductors, λ in r²SCAN was typically 1.5 times the value inferred from experiment."], "caution": "Some of these results are doubtful; see the notes after them.", "values": {"resistivity_300K_microohm_cm": 23, "resistivity_by_axis_300K_microohm_cm": {"a": 22, "c": 26}, "resistivity_rise_300K_percent_per_K": 0.34, "resistivity_77K_microohm_cm": 4.8, "resistivity_of_8nm_wire_along_best_of_three_axes_300K_microohm_cm": 40, "current_weighted_mean_free_path_300K_nm": 6.9, "drude_lifetime_300K_fs": 7.3, "electronic_thermal_conductivity_by_wiedemann_franz_300K_W_per_m_K": 31, "plasma_energy_eV": 5.3, "plasma_energy_by_axis_eV": {"a": 5.5, "c": 5.0}, "root_mean_square_fermi_speed_1e6_m_per_s": 0.75, "states_of_both_spins_at_fermi_level_per_eV_per_atom": 0.49, "electron_phonon_coupling_lambda": 0.56, "transport_electron_phonon_coupling": 0.59, "phonon_energy_below_which_half_of_the_transport_coupling_lies_meV": 10, "phonon_energy_below_which_half_of_the_resistivity_at_77K_lies_meV": 9.6}, "measured": ["The measured resistivity is 24 ± 5 μΩ cm, in the basal plane, at 300 K, by four-probe measurement, on single crystals (Teknowijoyo et al., arXiv:1804.00723, 2018).", "A measured resistivity includes scattering by defects, and in a magnet by spins.", "Measured: electron–phonon coupling constant 0.59 (polycrystal, by McMillan's formula, McMillan formula with mu* = 0.13).", "Measured: electron–phonon coupling constant 0.572 (by McMillan's formula, McMillan equation).", "Measured: plasma energy 4.5 eV (in the basal plane, 10 K, infrared reflectivity).", "Measured: plasma energy 4.5 eV (roughly, in the basal plane, at a low temperature, from the optical conductivity's spectral weight, on a single crystal).", "Measured: resistivity 23 μΩ cm (single crystal, 295 K, electrical transport).", "Measured: resistivity 70 μΩ cm (CdI2-type, single crystal, in the basal plane, 300 K, electrical transport).", "Measured: resistivity 24 μΩ cm (hexagonal layered P-3m1, single crystal, in the basal plane, 300 K, four-probe electrical resistivity)."], "structure": {"cell": {"a": 4.052, "c": 5.161}, "sites": [["Pd", "1a", 0, 0, 0], ["Te", "2d", "1/3", "2/3", 0.2658]], "relaxed_in": "r²SCAN+rVV10", "starting_structure": "a measured one from the Crystallography Open Database"}, "ground_state": {"method": "r²SCAN+rVV10", "program": "dft", "energy_above_hull_meV_per_atom": 0, "magnetic_order": "none"}, "notes_on_the_results": {"notes": ["The values aren't for the structure given, but for the one to which it relaxes again in r²SCAN without dispersion forces, where its volume is 2.4% larger.", "In μΩ cm, the resistivity is 1207 times the transport coupling, λ_tr, over the square of the plasma energy in eV, times 0.98 for how fully 300 K excites the phonons, and times 0.95 for the rest: the current favours the states that scatter least, and the bands change within kT of the Fermi level. The rise with temperature and the value at 77 K are by Ziman's formula, which at 77 K lay 10 to 80% above the full Boltzmann equation in our tests.", "The wire is a square one along a, the best of three directions at right angles, whose walls scatter every electron diffusely. Wires in other directions may differ: in our two tests on cubic metals, they gave up to 7% more in NiAl, and about twice as much in ReO₃.", "The mean free path isn't scaled to the converged plasma energy, and its convergence with the mesh for the Fermi surface wasn't checked. With an eighth of the points on the mesh for the Fermi surface, the resistivity comes out 5% lower, and changes by up to 6% along single directions, and the wire's differs by 2%. That is usually mostly the coarser mesh's own error, and no error bar. The full mesh's density of states is within 3% of the converged one. The phonons' own mesh wasn't refined. At q = (0.5, 0, 0) and q = (0.5, 0, 0.5) in the reciprocal axes of the cell that is given, where a distortion would double the primitive cell, the phonons are merely interpolated, so an instability there could be missed."]}, "run_times": {"this_property": ["r²SCAN single point (3 atoms, 144 k-points): 4 s on 4 vCPUs (Intel Xeon 6975P-C).", "r²SCAN relaxation, 2 runs (3 atoms): 11 s (3,328 k-points, 3 steps) and 28 s (486 k-points, 6 steps) on 4 vCPUs (AMD EPYC).", "r²SCAN DFPT electron–phonon coupling with its ground state, Boltzmann resistivity and Eliashberg equations (3 atoms, 486 k-points, 18-point q-mesh, 9,216-point fine k- and q-mesh): 24 min on 16 vCPUs (Intel Xeon).", "Together these used 6.5 vCPU-hours."]}}